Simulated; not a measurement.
{"formula": "W11MoO36", "space_group": "Pmmm", "property": "large polarons", "method": {"name": "r²SCAN, by Fröhlich's model and Feynman's solution of it, from the band masses, the Born charges and the vibrations at Γ", "program": "dft", "known_error": "In our tests on six simple semiconductors and halides, the electrons' coupling lay within 20% of the value that follows from measurements in five (listed by Devreese, arXiv:cond-mat/0004497) and was half of it in CuCl (whose measured phonon we took from memory), and holes, edges of d or f bands and compounds of Pb, Bi or Po weren't tested."}, "notes": ["But for a few atoms, the crystal's cell is nearly 4 copies of a smaller one. The smaller cell's bands and phonon branches are folded into this one's zone, so a gap may be direct, or a state or mode lie at Γ, only by that folding.", "The values leave out spin–orbit coupling."], "caution": "Some of these results are doubtful; see the notes after them.", "values": {"electron_frohlich_coupling": null, "electron_polaron_binding_meV": null, "electron_polaron_mass_m_e": null, "hole_frohlich_coupling": null, "hole_polaron_binding_meV": null, "hole_polaron_mass_m_e": null, "mean_longitudinal_polar_phonon_meV": null}, "structure": {"cell": {"a": 3.796, "b": 7.382, "c": 25.565}, "sites": [["W", "1a", 0, 0, 0], ["W", "2r", 0, 0.5, 0.2501], ["W", "4u", 0, 0.2501, 0.3751], ["W", "4u", 0, 0.25, 0.125], ["Mo", "1c", 0, 0, 0.5], ["O", "1b", 0.5, 0, 0], ["O", "1d", 0.5, 0, 0.5], ["O", "2q", 0, 0, 0.1429], ["O", "2q", 0, 0, 0.3572], ["O", "2r", 0, 0.5, 0.1071], ["O", "2r", 0, 0.5, 0.3931], ["O", "2t", 0.5, 0.5, 0.2501], ["O", "4u", 0, 0.1779, 0.4464], ["O", "4u", 0, 0.1787, 0.0536], ["O", "4u", 0, 0.3214, 0.1965], ["O", "4u", 0, 0.3212, 0.3036], ["O", "4v", 0.5, 0.2501, 0.3752], ["O", "4v", 0.5, 0.25, 0.125]], "relaxed_in": "r²SCAN", "starting_structure": "a calculated one from the Materials Project"}, "ground_state": {"method": "r²SCAN", "program": "dft", "energy_above_hull_meV_per_atom": 53, "magnetic_order": "none"}, "notes_on_the_results": {"notes": ["A vibration at Γ is imaginary, at 404i cm⁻¹, so the crystal would distort. That vibration's kinetic energy is 57% O and 41% Mo. The model can't be solved with that vibration. ε∞, which doesn't depend on the vibrations, is 6.93.", "The remaining notes are on the crystal's structure and ground state.", "At its size, the gap in r²SCAN is typically 20 to 40% too narrow, by our tests, and can be under half the real one."]}, "run_times": {"this_property": ["r²SCAN DFPT Γ-point phonons, permittivity and Born charges with their ground state (48 atoms, 24 k-points, 100-point k-mesh for the density and further k-points of its own for the field's response): 24 s on one H100 GPU.", "r²SCAN single point with band energies, 6 runs (48 atoms, 36 k-points): from 18 s (bands at 12 k-points) to 1.8 min (bands at 56 k-points) on 16 vCPUs, summing to 4.5 min.", "Together these used 71 vCPU-minutes and 24 s of an H100."]}}